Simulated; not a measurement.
{"what": "Decomposition of Pt(MeCp)(CH3)3 in the gas", "formula": "PtC9H16", "abbreviations": {"MeCp": "methylcyclopentadienyl, C6H7"}, "about": "The first step by which one uncharged molecule falls into two, in the gas, which competes with atomic layer deposition. Routes of several steps, chains of radicals, reactions between molecules and those on surfaces weren't searched, and any of them can be far faster. The molecule is a precursor, a co-reactant or a possible by-product of a cycle that deposits a conductor, and may never have been made. Formulas show which atoms are joined, and no multiple bonds.", "method": {"program": "The DFT code, in Gaussian basis sets, with all electrons and scalar relativity (X2C), but for the values that are marked as in plane waves.", "search": "The learned potential OrbMol-v2 searched each species' shapes, conformers and spins. It also ranked the breaking of every bond outside a ring, and the usual eliminations, in which an atom or group moves through a ring of up to six to another that then leaves. It sought the saddles of up to six with low products. DFT followed the loss of each ligand from a metal, and what the potential found likeliest of the rest. Retro-ene steps, those that break two bonds of a ring, and most within one alkyl group weren't searched.", "structures": "The lowest few forms of each low spin, and the saddles, were relaxed in PBE0-D3(BJ), which also gave the harmonic vibrations. That used x2c-TZVPPall on C and H, and the energies' basis on other atoms.", "energies": "Single points on those structures, each with a search for lower electronic states, in x2c-TZVPPall (quadruple zeta from K on) with added diffuse functions, and with no counterpoise correction. Open shells are unrestricted, and so is a singlet where that lowers it. Each species has the spin that is lowest in ωB97M-V, which is the main method, and a saddle has the molecule's. ωB97M(2) is a double hybrid, which can fail badly for a partly filled d shell.", "CCSD(T)": "On restricted Hartree–Fock orbitals, in x2c-TZVPPall, plus MP2's change on going to x2c-QZVPPall with added diffuse functions. Hf to Hg instead have cc-pwCVTZ-PP and cc-pwCVQZ-PP, with core potentials. The valence is correlated, with any shells just under it. It isn't extrapolated to a complete basis.", "plane_waves": "Four functionals that are used on metals' surfaces are shown for comparison, and enter no rate. They are PAW single points on the same structures and spins, with 10 Å or more between periodic images, and cutoffs centred on 510 or 570 eV. RPBE has no dispersion, and optB88-vdW is close kin to rev-vdW-DF2, so their agreement shows little.", "thermal_terms": "An ideal gas of rigid rotors with unscaled harmonic vibrations, in one conformer. The entropy of modes under about 100 cm⁻¹ is damped by Grimme's formula. All the methods share these terms, and the spin–orbit shift.", "charges_and_bond_orders": "Intrinsic charges come from the DFT code's own form of intrinsic atomic orbitals, and bond orders are Wiberg–Mayer indices in similar orbitals.", "rates": "A channel with a saddle has transition-state theory's rate, with no tunnelling. One without is a rough ceiling, as no path was calculated: the equilibrium constant, times the rate at which its products would rejoin at every collision of hard spheres 5 Å across. That ceiling and kT/h cap every channel. A barrier to rejoining, a change of spin or the need to line up can make the real rate lower by powers of ten. Each is then slowed to 100 Pa of N2 by Lindemann and Hinshelwood's formula, with strong collisions and harmonic states. They're forward rates alone, and an error of 10 kJ/mol changes one 8-fold at 300 °C. The shared entropies' error can be tenfold too, and isn't in the spread."}, "check_against_measurements": "On 30 measured transition metals' bond enthalpies (nearly all to F, Cl or methyl, and none of them to Zr or Hf), ωB97M-V is off by a mean of 18 kJ/mol (4.8%), and passes the marks that were set beforehand. A check on 9 measured activation energies (of β-hydride elimination from alkyls of B, Al and Ga, and of the decay of SiH4, Si2H6 and GeH4) missed its marks, as only 5 gave a saddle in PBE0. With ωB97M-V added for such saddles, 9 of the same cases give one, and ωB97M-V is off by a mean of 10 kJ/mol (6.3%), and most on Si2H6, whose saddle lies under its products. Its changes between like molecules are 83% off, and too few are clear for a verdict. Those had too few cases like this molecule's fastest channel to check it. Against 5 measured rates of silanes' and aluminium alkyls' eliminations at high pressure, the rates were off by a mean factor of 18.1 in ωB97M-V, 19.8 in PBE0-D3(BJ) and 86.0 in r²SCAN-D4. As free-energy barriers, in ωB97M-V, 8 differences between them of over 0.2 eV (0.68 on average) were 29% off, and 100% had the right sign. So ωB97M-V missed our pass mark (tenfold, with differences under 50% off and 85% right in sign). No transition metal's rate was checked, nor the slowing at low pressure.", "searched": {"starts_of_the_molecule": 42, "channels_ranked_by_the_learned_potential": 21, "saddles_sought": 6, "saddles_that_it_found": 5}, "doubts": ["The total lacks Pt(MeCp)(CH3)3 → Pt(MeCp)(CH2)(CH3) + CH4, which has no rate but may be faster.", "Some of these results are doubtful; see the notes after them."], "channels": [{"reaction": "Pt(MeCp)(CH3)3 → Pt(MeCp)(CH3)2 + CH3", "how": "a ligand leaves the metal", "products_less_the_molecule": {"enthalpy_at_298_K_kJ_per_mol": {"ωB97M-V": 217.2, "PBE0-D3(BJ)": 212.5, "r²SCAN-D4": 201.3, "ωB97M(2)": 231.4, "CCSD(T)": 226.8}, "agreement": "They agree on its sign, and span 30 kJ/mol, or 14% of ωB97M-V's.", "the_same_in_plane_waves": {"rev-vdW-DF2": 218.2, "r²SCAN+rVV10": 203.2, "optB88-vdW": 212.7, "RPBE": 172.2}, "spin–orbit_shift_within_those_kJ_per_mol (self-consistent two-component PBE0's)": -1.6, "PBE0-D3(BJ)_entropy_at_298_K_and_1_bar_J_per_mol_K": 172}, "ceiling_on_the_forward_rate_at_300_°C": {"log10_per_s_in_100_Pa_of_N2": {"ωB97M-V": -0.8, "PBE0-D3(BJ)": -0.4, "r²SCAN-D4": 0.7, "ωB97M(2)": -2.1, "CCSD(T)": -1.7}, "in_ωB97M-V": {"at_high_pressure": {"log10_per_s": -0.8, "Arrhenius_energy_kJ_per_mol": 216, "log10_of_the_prefactor_per_s": 18.9}, "log10_of_the_share_of_10_Pa_of_this_reactant_that_this_step_alone_would_split_at_equilibrium": -3.4}}}, {"reaction": "Pt(MeCp)(CH3)3 → Pt(MeCp)(CH3) + C2H6", "how": "C and C join and leave the same Pt", "products_less_the_molecule": {"enthalpy_at_298_K_kJ_per_mol": {"ωB97M-V": 94.6, "PBE0-D3(BJ)": 89.8, "r²SCAN-D4": 97.9, "ωB97M(2)": 108.2, "CCSD(T)": 96.8}, "agreement": "They agree on its sign, and span 18 kJ/mol, or 19% of ωB97M-V's.", "the_same_in_plane_waves": {"rev-vdW-DF2": 83.0, "r²SCAN+rVV10": 100.7, "optB88-vdW": 80.0, "RPBE": 27.4}, "spin–orbit_shift_within_those_kJ_per_mol (self-consistent two-component PBE0's)": -1.4, "PBE0-D3(BJ)_entropy_at_298_K_and_1_bar_J_per_mol_K": 157}, "saddle": {"notes": "It's the lowest of 24 tries with the learned potential, refined in PBE0-D3(BJ). Only the potential's own saddle, which lies close by, was followed downhill to both sides.", "over_the_molecule": {"enthalpy_at_298_K_kJ_per_mol": {"ωB97M-V": 191.5, "PBE0-D3(BJ)": 189.2, "r²SCAN-D4": 196.3, "ωB97M(2)": 199.4, "CCSD(T)": 198.5}, "agreement": "They agree on its sign, and span 10 kJ/mol, or 5% of ωB97M-V's.", "the_same_in_plane_waves": {"rev-vdW-DF2": 183.6, "r²SCAN+rVV10": 196.9, "optB88-vdW": 184.3, "RPBE": 174.5}, "spin–orbit_shift_within_those_kJ_per_mol (self-consistent two-component PBE0's)": 1.3, "PBE0-D3(BJ)_entropy_at_298_K_and_1_bar_J_per_mol_K": -7}, "in_PBE0-D3(BJ)": {"imaginary_wavenumber_cm⁻¹": 561, "breaking": [{"bond": "Pt–C", "length_Å": 2.238, "PBE0_order": 0.32}, {"bond": "Pt–C", "length_Å": 2.192, "PBE0_order": 0.32}], "forming": [{"bond": "C–C", "length_Å": 1.862, "PBE0_order": 0.7}], "atoms_Å": "Pt 0.000 0.000 0.000; C -0.198 0.108 -2.226; H 0.469 0.948 -1.996; H 0.277 -0.425 -3.046; H -1.165 0.492 -2.532; C 1.872 -0.815 -0.154; H 2.175 -0.918 -1.200; H 1.883 -1.806 0.308; H 2.607 -0.190 0.355; C -0.613 -1.531 -1.444; H 0.188 -2.174 -1.793; H -1.486 -1.617 -2.083; H -0.941 -1.895 -0.450; C -3.304 -0.791 1.995; H -4.184 -0.171 2.186; H -3.494 -1.334 1.063; H -3.226 -1.525 2.798; C -2.067 0.028 1.899; C -1.881 1.140 0.980; H -2.666 1.585 0.385; C -0.610 1.706 1.202; H -0.243 2.650 0.830; C 0.104 0.766 2.020; H 1.077 0.941 2.456; C -0.876 -0.188 2.534; H -0.656 -0.990 3.223"}}, "forward_rate_at_300_°C": {"log10_per_s_in_100_Pa_of_N2": {"ωB97M-V": -4.7, "PBE0-D3(BJ)": -4.5, "r²SCAN-D4": -5.1, "ωB97M(2)": -5.4, "CCSD(T)": -5.3}, "in_ωB97M-V": {"at_high_pressure": {"log10_per_s": -4.7, "Arrhenius_energy_kJ_per_mol": 196, "log10_of_the_prefactor_per_s": 13.2}, "log10_of_the_share_of_10_Pa_of_this_reactant_that_this_step_alone_would_split_at_equilibrium": 0.0}}}, {"reaction": "Pt(MeCp)(CH3)3 → Pt(CH3)2 + cyclo[C(CH3)CH(CH3)CHCHCH]", "how": "C and C join and leave the same Pt", "products_less_the_molecule": {"enthalpy_at_298_K_kJ_per_mol": {"ωB97M-V": 146.0, "PBE0-D3(BJ)": 142.5, "r²SCAN-D4": 150.2, "ωB97M(2)": 174.8, "CCSD(T)": 148.3}, "agreement": "They agree on its sign, and span 32 kJ/mol, or 22% of ωB97M-V's.", "the_same_in_plane_waves": {"rev-vdW-DF2": 129.5, "r²SCAN+rVV10": 154.4, "optB88-vdW": 121.2, "RPBE": 62.8}, "spin–orbit_shift_within_those_kJ_per_mol (self-consistent two-component PBE0's)": 2.0, "PBE0-D3(BJ)_entropy_at_298_K_and_1_bar_J_per_mol_K": 184}, "saddle": {"notes": "It's the lowest of 16 tries with the learned potential, refined in PBE0-D3(BJ). Only the potential's own saddle, which lies close by, was followed downhill to both sides.", "over_the_molecule": {"enthalpy_at_298_K_kJ_per_mol": {"ωB97M-V": 195.4, "PBE0-D3(BJ)": 191.0, "r²SCAN-D4": 191.0, "ωB97M(2)": 192.0, "CCSD(T)": 189.1}, "agreement": "They agree on its sign, and span 6 kJ/mol, or 3% of ωB97M-V's.", "the_same_in_plane_waves": {"rev-vdW-DF2": 175.2, "r²SCAN+rVV10": 190.2, "optB88-vdW": 176.7, "RPBE": 175.6}, "spin–orbit_shift_within_those_kJ_per_mol (self-consistent two-component PBE0's)": -0.4, "PBE0-D3(BJ)_entropy_at_298_K_and_1_bar_J_per_mol_K": -6}, "in_PBE0-D3(BJ)": {"imaginary_wavenumber_cm⁻¹": 511, "breaking": [{"bond": "Pt–C", "length_Å": 2.347, "PBE0_order": 0.07}, {"bond": "Pt–C", "length_Å": 2.423, "PBE0_order": 0.33}], "forming": [{"bond": "C–C", "length_Å": 2.073, "PBE0_order": 0.57}], "atoms_Å": "Pt 0.000 0.000 0.000; C -0.503 -0.084 -1.988; H 0.188 0.484 -2.612; H -0.493 -1.123 -2.334; H -1.510 0.313 -2.140; C 1.929 -0.229 -0.658; H 2.022 -1.122 -1.282; H 2.604 -0.339 0.198; H 2.262 0.626 -1.248; C -0.422 -2.315 0.577; H 0.118 -2.411 -0.361; H -1.423 -2.717 0.464; H 0.135 -2.819 1.361; C 1.249 -0.585 3.080; H 0.959 -0.775 4.117; H 1.623 -1.524 2.667; H 2.071 0.130 3.084; C 0.098 -0.070 2.291; C -1.069 -0.861 1.904; H -1.451 -1.668 2.517; C -1.934 0.062 1.182; H -2.889 -0.196 0.751; C -1.352 1.338 1.169; H -1.785 2.228 0.742; C -0.089 1.253 1.858; H 0.596 2.068 2.032"}}, "forward_rate_at_300_°C": {"log10_per_s_in_100_Pa_of_N2": {"ωB97M-V": -5.0, "PBE0-D3(BJ)": -4.6, "r²SCAN-D4": -4.6, "ωB97M(2)": -4.6, "CCSD(T)": -4.4}, "in_ωB97M-V": {"at_high_pressure": {"log10_per_s": -5.0, "Arrhenius_energy_kJ_per_mol": 201, "log10_of_the_prefactor_per_s": 13.4}, "log10_of_the_share_of_10_Pa_of_this_reactant_that_this_step_alone_would_split_at_equilibrium": -0.1}}}, {"reaction": "Pt(MeCp)(CH3)3 → Pt(CH3)3 + MeCp", "how": "a ligand leaves the metal", "products_less_the_molecule": {"enthalpy_at_298_K_kJ_per_mol": {"ωB97M-V": 304.3, "PBE0-D3(BJ)": 291.9, "r²SCAN-D4": 275.9, "ωB97M(2)": 341.9, "CCSD(T)": 321.6}, "agreement": "They agree on its sign, and span 66 kJ/mol, or 22% of ωB97M-V's.", "the_same_in_plane_waves": {"rev-vdW-DF2": 278.3, "r²SCAN+rVV10": 281.6, "optB88-vdW": 267.3, "RPBE": 200.3}, "spin–orbit_shift_within_those_kJ_per_mol (self-consistent two-component PBE0's)": -2.8, "PBE0-D3(BJ)_entropy_at_298_K_and_1_bar_J_per_mol_K": 223}, "ceiling_on_the_forward_rate_at_300_°C": {"log10_per_s_in_100_Pa_of_N2": {"ωB97M-V": -6.3, "PBE0-D3(BJ)": -5.2, "r²SCAN-D4": -3.7, "ωB97M(2)": -9.8, "CCSD(T)": -7.9}, "in_ωB97M-V": {"at_high_pressure": {"log10_per_s": -6.3, "Arrhenius_energy_kJ_per_mol": 304, "log10_of_the_prefactor_per_s": 21.3}, "log10_of_the_share_of_10_Pa_of_this_reactant_that_this_step_alone_would_split_at_equilibrium": -6.0}}}, {"reaction": "Pt(MeCp)(CH3)3 → Pt(CH3)2 + cyclo[C(CH3)CHCH(CH3)CHCH]", "how": "C and C join and leave the same Pt", "products_less_the_molecule": {"enthalpy_at_298_K_kJ_per_mol": {"ωB97M-V": 146.2, "PBE0-D3(BJ)": 142.6, "r²SCAN-D4": 150.5, "ωB97M(2)": 174.8, "CCSD(T)": 148.5}, "agreement": "They agree on its sign, and span 32 kJ/mol, or 22% of ωB97M-V's.", "the_same_in_plane_waves": {"rev-vdW-DF2": 130.0, "r²SCAN+rVV10": 154.9, "optB88-vdW": 121.8, "RPBE": 60.6}, "spin–orbit_shift_within_those_kJ_per_mol (self-consistent two-component PBE0's)": 2.0, "PBE0-D3(BJ)_entropy_at_298_K_and_1_bar_J_per_mol_K": 184}, "saddle": {"notes": "It's the lowest of 16 tries with the learned potential, refined in PBE0-D3(BJ). Only the potential's own saddle, which lies close by, was followed downhill to both sides.", "over_the_molecule": {"enthalpy_at_298_K_kJ_per_mol": {"ωB97M-V": 198.0, "PBE0-D3(BJ)": 193.3, "r²SCAN-D4": 193.1, "ωB97M(2)": 194.7, "CCSD(T)": 191.9}, "agreement": "They agree on its sign, and span 6 kJ/mol, or 3% of ωB97M-V's.", "the_same_in_plane_waves": {"rev-vdW-DF2": 178.0, "r²SCAN+rVV10": 192.4, "optB88-vdW": 179.5, "RPBE": 175.0}, "spin–orbit_shift_within_those_kJ_per_mol (self-consistent two-component PBE0's)": -0.5, "PBE0-D3(BJ)_entropy_at_298_K_and_1_bar_J_per_mol_K": -3}, "in_PBE0-D3(BJ)": {"imaginary_wavenumber_cm⁻¹": 509, "breaking": [{"bond": "Pt–C", "length_Å": 2.336, "PBE0_order": 0.07}, {"bond": "Pt–C", "length_Å": 2.436, "PBE0_order": 0.33}], "forming": [{"bond": "C–C", "length_Å": 2.08, "PBE0_order": 0.57}], "atoms_Å": "Pt 0.000 0.000 0.000; C 0.783 -0.915 -1.661; H 1.792 -1.290 -1.489; H 0.152 -1.756 -1.962; H 0.823 -0.207 -2.495; C 1.876 0.798 0.236; H 2.641 0.023 0.307; H 1.917 1.404 1.145; H 2.130 1.442 -0.612; C -1.085 1.879 -1.106; H -1.201 2.832 -0.600; H -1.876 1.696 -1.826; H -0.121 1.849 -1.605; C -0.242 -0.777 3.244; H -0.955 -0.951 4.056; H 0.444 0.007 3.562; H 0.330 -1.692 3.096; C -0.959 -0.385 2.001; C -1.521 -1.283 1.015; H -1.447 -2.359 1.034; C -2.204 -0.522 0.055; H -2.731 -0.919 -0.799; C -2.122 0.890 0.402; H -2.926 1.590 0.216; C -1.307 0.919 1.609; H -1.033 1.816 2.145"}}, "forward_rate_at_300_°C": {"log10_per_s_in_100_Pa_of_N2": {"ωB97M-V": -5.0, "PBE0-D3(BJ)": -4.6, "r²SCAN-D4": -4.6, "ωB97M(2)": -4.7, "CCSD(T)": -4.5}, "in_ωB97M-V": {"at_high_pressure": {"log10_per_s": -5.0, "Arrhenius_energy_kJ_per_mol": 203, "log10_of_the_prefactor_per_s": 13.5}, "log10_of_the_share_of_10_Pa_of_this_reactant_that_this_step_alone_would_split_at_equilibrium": -0.1}}}, {"reaction": "Pt(MeCp)(CH3)3 → Pt(MeCp)(CH2)(CH3) + CH4", "how": "an elimination", "products_less_the_molecule": {"enthalpy_at_298_K_kJ_per_mol": {"ωB97M-V": 92.6, "PBE0-D3(BJ)": 90.2, "r²SCAN-D4": 82.7, "ωB97M(2)": 82.6, "CCSD(T)": 77.5}, "agreement": "They agree on its sign, and span 15 kJ/mol, or 16% of ωB97M-V's.", "the_same_in_plane_waves": {"rev-vdW-DF2": 72.9, "r²SCAN+rVV10": 85.6, "optB88-vdW": 73.2, "RPBE": 38.6}, "spin–orbit_shift_within_those_kJ_per_mol (self-consistent two-component PBE0's)": -0.3, "PBE0-D3(BJ)_entropy_at_298_K_and_1_bar_J_per_mol_K": 132}, "saddle": "In 24 tries the learned potential found no saddle that joins these, which doesn't show that there is none. It has no rate."}], "these_channels_together": {"conditions": "10 Pa of the vapour in 100 Pa of N2. In ωB97M-V at 300 °C the fastest is Pt(MeCp)(CH3)3 → Pt(MeCp)(CH3)2 + CH3, which has only a ceiling. It's for single molecules, with no oligomer counted.", "fastest_of_them_at_300_°C": "the same in every method", "log10_of_the_ceiling_on_the_forward_rate_per_s": {"100 °C": {"ωB97M-V": -11.4, "PBE0-D3(BJ)": -10.7, "r²SCAN-D4": -9.1, "ωB97M(2)": -13.3, "CCSD(T)": -12.7}, "200 °C": {"ωB97M-V": -5.0, "PBE0-D3(BJ)": -4.4, "r²SCAN-D4": -3.2, "ωB97M(2)": -6.5, "CCSD(T)": -6.0}, "300 °C": {"ωB97M-V": -0.8, "PBE0-D3(BJ)": -0.4, "r²SCAN-D4": 0.7, "ωB97M(2)": -2.1, "CCSD(T)": -1.7}, "400 °C": {"ωB97M-V": 2.1, "PBE0-D3(BJ)": 2.5, "r²SCAN-D4": 3.4, "ωB97M(2)": 1.0, "CCSD(T)": 1.4}}, "spread_across_methods_in_powers_of_ten": {"100 °C": 4.1, "200 °C": 3.3, "300 °C": 2.7, "400 °C": 2.3}, "°C_at_which_the_ceiling_on_the_forward_rate_reaches_0.01_per_s": {"ωB97M-V": 265, "PBE0-D3(BJ)": 255, "r²SCAN-D4": 225, "ωB97M(2)": 300, "CCSD(T)": 290}, "°C_at_which_Pt(MeCp)(CH3)3 → Pt(MeCp)(CH3)2 + CH3_alone_would_split_1%_of_10_Pa_of_its_reactant_at_equilibrium": {"ωB97M-V": 390, "PBE0-D3(BJ)": 380, "r²SCAN-D4": 345, "ωB97M(2)": 435, "CCSD(T)": 420}}, "species": [{"species": "Pt(MeCp)(CH3)3", "spin_in_ωB97M-V": "singlet", "spins_relaxed_in_DFT": ["singlet"], "in_PBE0-D3(BJ)": {"ligands": [{"ligand": "CH3", "count": 3, "distances_Å": {"Pt–C": [2.052]}, "summed_bond_order": 0.72, "intrinsic_charge_e": -0.21}, {"ligand": "MeCp", "count": 1, "distances_Å": {"Pt–C": [2.307, 2.307, 2.307, 2.308, 2.33]}, "summed_bond_order": 0.85, "intrinsic_charge_e": -0.4}], "centre's_charge_e": {"intrinsic": 1.02, "Bader": 0.53}, "dipole_moment_D": 1.99, "highest_filled_level_eV": -6.24, "orbital_gap_eV": 6.0, "zero_point_energy_kJ_per_mol": 583.8, "entropy_at_298_K_J_per_mol_K": 480, "atoms_Å": "Pt 0.000 0.000 0.000; C -0.390 0.408 -1.973; H -0.033 1.412 -2.209; H 0.102 -0.302 -2.638; H -1.467 0.359 -2.143; C 1.945 -0.221 -0.617; H 2.014 -0.798 -1.538; H 2.511 -0.735 0.162; H 2.382 0.764 -0.788; C -0.221 -1.965 -0.532; H 0.277 -2.198 -1.472; H -1.285 -2.187 -0.635; H 0.204 -2.593 0.254; C -1.802 -1.410 2.499; H -2.325 -1.229 3.442; H -2.526 -1.809 1.788; H -1.046 -2.175 2.678; C -1.189 -0.151 1.998; C -1.817 0.814 1.165; H -2.826 0.758 0.789; C -0.900 1.892 0.965; H -1.084 2.780 0.380; C 0.292 1.585 1.651; H 1.181 2.196 1.685; C 0.124 0.313 2.283; H 0.847 -0.191 2.904"}}, {"species": "Pt(MeCp)(CH3)2", "spin_in_ωB97M-V": "doublet", "spins_relaxed_in_DFT": ["doublet"], "in_PBE0-D3(BJ)": {"ligands": [{"ligand": "CH3", "count": 2, "distances_Å": {"Pt–C": [2.04]}, "summed_bond_order": 0.76, "intrinsic_charge_e": -0.27}, {"ligand": "MeCp", "count": 1, "distances_Å": {"Pt–C": [2.291, 2.291, 2.303, 2.304, 2.332]}, "summed_bond_order": 1.13, "intrinsic_charge_e": -0.27}], "centre's_charge_e": {"intrinsic": 0.81, "Bader": 0.42}, "atoms_Å": "Pt 0.000 0.000 0.000; C 1.172 -1.382 0.936; H 1.338 -1.077 1.973; H 2.140 -1.464 0.437; H 0.695 -2.364 0.952; C -1.499 -0.704 1.190; H -1.213 -0.647 2.243; H -2.413 -0.128 1.039; H -1.701 -1.753 0.960; C 0.890 3.249 0.430; H 0.090 3.410 1.153; H 1.794 2.974 0.974; H 1.081 4.201 -0.074; C 0.519 2.204 -0.558; C 1.414 1.329 -1.242; H 2.484 1.300 -1.105; C 0.666 0.524 -2.129; H 1.057 -0.238 -2.784; C -0.711 0.882 -1.991; H -1.536 0.438 -2.525; C -0.797 1.905 -1.020; H -1.701 2.389 -0.685"}}, {"species": "CH3", "spin_in_ωB97M-V": "doublet", "in_PBE0-D3(BJ)": {"bond_lengths_Å": {"C–H": [1.08]}, "atoms_Å": "C 0.000 0.000 0.000; H 0.208 0.568 0.894; H -0.318 -1.029 0.076; H 0.110 0.460 -0.970"}}, {"species": "Pt(CH3)3", "spin_in_ωB97M-V": "doublet", "spins_relaxed_in_DFT": ["doublet"], "in_PBE0-D3(BJ)": {"ligands": [{"ligand": "CH3", "count": 1, "distances_Å": {"Pt–C": [1.981]}, "summed_bond_order": 0.96, "intrinsic_charge_e": -0.07}, {"ligand": "CH3", "count": 2, "distances_Å": {"Pt–C": [2.05]}, "summed_bond_order": 0.76, "intrinsic_charge_e": -0.28}], "centre's_charge_e": {"intrinsic": 0.63, "Bader": 0.33}, "atoms_Å": "Pt 0.000 0.000 0.000; C 1.565 1.160 0.359; H 1.872 1.632 -0.576; H 1.279 1.922 1.087; H 2.374 0.544 0.755; C 0.761 -0.957 -1.645; H 0.101 -1.793 -1.895; H 1.775 -1.322 -1.482; H 0.751 -0.230 -2.466; C -0.572 -0.266 1.950; H 0.264 -0.523 2.599; H -1.023 0.679 2.275; H -1.327 -1.058 1.984"}}, {"species": "MeCp", "spin_in_ωB97M-V": "doublet", "in_PBE0-D3(BJ)": {"bond_lengths_Å": {"C–H": [1.08, 1.09], "C–C": [1.35, 1.38, 1.41, 1.45, 1.46, 1.48]}, "atoms_Å": "C 0.000 0.000 0.000; H 0.446 0.921 -0.373; H -1.075 0.029 -0.204; H 0.399 -0.838 -0.580; C 0.255 -0.192 1.443; C 0.974 0.672 2.300; H 1.438 1.600 2.006; C 0.967 0.113 3.557; H 1.430 0.522 4.445; C 0.223 -1.146 3.503; H 0.053 -1.803 4.343; C -0.203 -1.323 2.229; H -0.781 -2.150 1.843"}}, {"species": "Pt(MeCp)(CH3)", "spin_in_ωB97M-V": "singlet", "spins_relaxed_in_DFT": ["singlet", "triplet"], "other_low_spins'_electronic_energies_over_it_kJ_per_mol": {"triplet": {"ωB97M-V": 10.4, "PBE0-D3(BJ)": 15.9, "r²SCAN-D4": 15.1, "ωB97M(2)": 20.6}}, "in_PBE0-D3(BJ)": {"ligands": [{"ligand": "CH3", "count": 1, "distances_Å": {"Pt–C": [1.997]}, "summed_bond_order": 0.78, "intrinsic_charge_e": -0.3}, {"ligand": "MeCp", "count": 1, "distances_Å": {"Pt–C": [2.072, 2.113, 2.407]}, "summed_bond_order": 1.29, "intrinsic_charge_e": -0.18}], "centre's_charge_e": {"intrinsic": 0.48, "Bader": 0.22}, "atoms_Å": "Pt 0.000 0.000 0.000; C 1.446 -0.384 1.323; H 1.125 -0.323 2.364; H 1.665 -1.448 1.105; H 2.366 0.189 1.188; C -0.172 1.125 -3.876; H -1.043 1.333 -4.503; H 0.082 0.071 -4.027; H 0.662 1.729 -4.233; C -0.462 1.395 -2.448; C 0.227 2.190 -1.589; H 1.116 2.762 -1.810; C -0.358 2.025 -0.256; H -0.129 2.661 0.588; C -1.615 1.296 -0.421; H -2.420 1.210 0.293; C -1.539 0.740 -1.696; H -2.273 0.079 -2.134"}}, {"species": "C2H6", "spin_in_ωB97M-V": "singlet", "in_PBE0-D3(BJ)": {"bond_lengths_Å": {"C–H": [1.09], "C–C": [1.52]}, "atoms_Å": "C 0.000 0.000 0.000; H -0.835 0.075 -0.699; H 0.750 -0.650 -0.455; H 0.440 0.995 0.092; C -0.451 -0.534 1.348; H -0.893 -1.528 1.256; H -1.201 0.117 1.803; H 0.384 -0.609 2.047"}}, {"species": "Pt(CH3)2", "spin_in_ωB97M-V": "singlet", "spins_relaxed_in_DFT": ["singlet", "triplet"], "in_PBE0-D3(BJ)": {"ligands": [{"ligand": "CH3", "count": 2, "distances_Å": {"Pt–C": [1.957]}, "summed_bond_order": 0.99, "intrinsic_charge_e": -0.13}], "centre's_charge_e": {"intrinsic": 0.26, "Bader": 0.08}, "atoms_Å": "Pt 0.000 0.000 0.000; C 0.189 1.673 0.998; H -0.823 1.874 1.385; H 0.498 2.493 0.347; H 0.881 1.562 1.834; C 1.776 -0.416 -0.712; H 1.633 -1.358 -1.264; H 2.120 0.359 -1.399; H 2.500 -0.571 0.090"}}, {"species": "cyclo[C(CH3)CHCH(CH3)CHCH]", "spin_in_ωB97M-V": "singlet", "in_PBE0-D3(BJ)": {"bond_lengths_Å": {"C–H": [1.08, 1.09, 1.1], "C–C": [1.34, 1.47, 1.49, 1.5, 1.53]}, "atoms_Å": "C 0.000 0.000 0.000; H 0.961 0.117 -0.502; H -0.255 -1.064 0.005; H -0.762 0.505 -0.600; C 0.040 0.547 1.382; C -1.110 0.546 2.294; H -2.085 0.149 2.041; C -0.761 1.106 3.459; H -1.393 1.254 4.324; C 0.678 1.519 3.404; H 1.243 0.917 4.131; C 0.913 2.995 3.719; H 0.361 3.624 3.019; H 1.972 3.244 3.642; H 0.581 3.236 4.731; C 1.077 1.114 2.020; H 2.068 1.269 1.614"}}, {"species": "cyclo[C(CH3)CH(CH3)CHCHCH]", "spin_in_ωB97M-V": "singlet", "in_PBE0-D3(BJ)": {"bond_lengths_Å": {"C–H": [1.08, 1.09, 1.1], "C–C": [1.34, 1.46, 1.48, 1.5, 1.51, 1.53]}, "atoms_Å": "C 0.000 0.000 0.000; H 0.431 0.633 0.782; H 0.338 -1.021 0.203; H -1.085 0.022 0.109; C 0.411 0.449 -1.353; C -0.372 0.841 -2.372; H -1.454 0.890 -2.352; C 0.456 1.195 -3.521; H 0.072 1.544 -4.471; C 1.746 1.021 -3.205; H 2.602 1.192 -3.843; C 1.849 0.529 -1.794; H 2.358 1.291 -1.185; C 2.611 -0.786 -1.656; H 3.639 -0.680 -2.007; H 2.128 -1.566 -2.247; H 2.644 -1.115 -0.616"}}, {"species": "Pt(MeCp)(CH2)(CH3)", "spin_in_ωB97M-V": "singlet", "spins_relaxed_in_DFT": ["singlet", "triplet"], "in_PBE0-D3(BJ)": {"ligands": [{"ligand": "CH2", "count": 1, "distances_Å": {"Pt–C": [1.842]}, "summed_bond_order": 1.37, "intrinsic_charge_e": -0.26}, {"ligand": "CH3", "count": 1, "distances_Å": {"Pt–C": [2.056]}, "summed_bond_order": 0.74, "intrinsic_charge_e": -0.25}, {"ligand": "MeCp", "count": 1, "distances_Å": {"Pt–C": [2.292, 2.292, 2.303, 2.303, 2.31]}, "summed_bond_order": 0.85, "intrinsic_charge_e": -0.38}], "centre's_charge_e": {"intrinsic": 0.89, "Bader": 0.42}, "atoms_Å": "Pt 0.000 0.000 0.000; C 0.849 -0.849 -1.397; H 0.382 -1.665 -1.953; H 1.848 -0.605 -1.758; C 1.683 1.168 0.176; H 2.454 0.936 -0.557; H 2.105 1.029 1.174; H 1.398 2.215 0.055; C -0.652 2.097 2.555; H 0.264 1.808 3.071; H -0.430 2.970 1.940; H -1.383 2.396 3.310; C -1.181 0.977 1.729; C -1.039 -0.408 2.001; H -0.511 -0.832 2.841; C -1.737 -1.142 0.991; H -1.816 -2.216 0.931; C -2.291 -0.213 0.087; H -2.872 -0.446 -0.791; C -1.939 1.099 0.535; H -2.216 2.027 0.059"}}, {"species": "CH4", "spin_in_ωB97M-V": "singlet", "in_PBE0-D3(BJ)": {"bond_lengths_Å": {"C–H": [1.09]}, "atoms_Å": "C 0.000 0.000 0.000; H 0.445 -0.873 -0.475; H -1.022 0.125 -0.354; H -0.004 -0.137 1.080; H 0.582 0.885 -0.251"}}], "relaxed_again_in_plane_waves": {"method": "From the same search, relaxed in rev-vdW-DF2 with the spin held, and with vibrations by finite differences. Its entropy is harmonic, at 1 bar, with softer modes raised to 50 cm⁻¹.", "species": [{"species": "Pt(MeCp)(CH3)3", "in_rev-vdW-DF2": {"spin": "singlet", "entropy_at_298_K_J_per_mol_K": 499, "wavenumbers_cm⁻¹_(imaginary_as_negative)": "15 50 86 96 108 122 144 175 219 229 248 262 282 312 334 535 540 547 569 586 620 754 771 800 811 820 823 835 851 853 854 871 914 961 1006 1015 1025 1054 1206 1208 1213 1218 1248 1330 1363 1376 1378 1407 1410 1412 1424 1430 1430 1436 1447 1467 2930 2935 2937 2943 3000 3012 3018 3020 3026 3026 3028 3034 3132 3137 3144 3155"}}]}, "notes_on_the_results": {"doubts": ["The energy of Pt(MeCp)(CH3)3 → Pt(CH3)3 + MeCp by ωB97M(2) lies 38 kJ/mol outside the other functionals' 298 to 326 (all electronic). Either side may be wrong.", "In ωB97M-V the triplet of Pt(MeCp)(CH3) is only 10 kJ/mol higher, which is too little to be sure of its spin."]}, "run_times": ["search over shapes, conformers and spins, with the learned potential OrbMol-v2 (26 atoms): 151 s on 16 vCPUs (AMD EPYC).", "rev-vdW-DF2 relaxations and vibrations in plane waves, in the DFT code (26 atoms): 1,914 s on 16 vCPUs (AMD EPYC).", "single points in four functionals in plane waves, in the DFT code, 6 runs (18 to 26 atoms): 94 to 188 s each on 16 vCPUs (AMD EPYC).", "PBE0-D3(BJ) relaxations and vibrations, in the DFT code (26 atoms): 295 s on 16 vCPUs (AMD EPYC).", "single points in four functionals, with PBE0's charges and bond orders, in the DFT code, 4 runs (26 atoms): 161 to 265 s each on 16 vCPUs (AMD EPYC).", "survey of the ways to fall apart, with the learned potential OrbMol-v2 (26 atoms): 113 s on 16 vCPUs (AMD EPYC).", "PBE0 single points without and with spin–orbit coupling, in the DFT code, 7 runs (18 to 26 atoms): 22 to 87 s each on 8 vCPUs (AMD EPYC).", "CCSD(T) in a triple-zeta basis, and MP2 in a quadruple-zeta one, in the DFT code, 2 runs (26 atoms): 43 to 44 s each on one H200.", "search over shapes, conformers and spins, with the learned potential OrbMol-v2, 11 runs (4 to 22 atoms): 13 to 223 s each on 4 vCPUs (AMD EPYC, Intel Xeon).", "PBE0-D3(BJ) relaxations and vibrations, in the DFT code, 6 runs (13 to 22 atoms): 59 to 1,354 s each on 8 vCPUs (AMD EPYC).", "single points in four functionals, with PBE0's charges and bond orders, in the DFT code, 7 runs (13 to 22 atoms): 69 to 637 s each on 8 vCPUs (AMD EPYC).", "CCSD(T) in a triple-zeta basis, and MP2 in a quadruple-zeta one, in the DFT code, 3 runs (22 to 26 atoms): 45 to 113 s each on one H100.", "single points in four functionals in plane waves, in the DFT code, 10 runs (4 to 22 atoms): 52 to 320 s each on 8 vCPUs (AMD EPYC).", "PBE0-D3(BJ) relaxations and vibrations, in the DFT code, 5 runs (4 to 13 atoms): 8 to 247 s each on 4 vCPUs (AMD EPYC).", "single points in four functionals, with PBE0's charges and bond orders, in the DFT code, 5 runs (4 to 13 atoms): 8 to 238 s each on 4 vCPUs (AMD EPYC).", "PBE0 single points without and with spin–orbit coupling, in the DFT code, 8 runs (4 to 17 atoms): 3 to 40 s each on 4 vCPUs (AMD EPYC).", "CCSD(T) in a triple-zeta basis, and MP2 in a quadruple-zeta one, in the DFT code, 3 runs (4 to 8 atoms): 4 to 8 s each on 4 vCPUs (AMD EPYC).", "CCSD(T) in a triple-zeta basis, and MP2 in a quadruple-zeta one, in the DFT code, 5 runs (9 to 17 atoms): 34 to 536 s each on 16 vCPUs (AMD EPYC).", "search for a saddle point, with the learned potential OrbMol-v2, 6 runs (26 atoms): 233 to 686 s each on 16 vCPUs (AMD EPYC, Intel Xeon).", "CCSD(T) in a triple-zeta basis, and MP2 in a quadruple-zeta one, in the DFT code, 2 runs (18 to 21 atoms): 504 to 744 s each on 32 vCPUs (AMD EPYC).", "single points in four functionals in plane waves, in the DFT code, in which at least one calculation stopped for want of memory (18 atoms): 119 s on 8 vCPUs (AMD EPYC).", "PBE0-D3(BJ) saddle search and vibrations, in the DFT code, 3 runs (26 atoms): 203 to 286 s each on 16 vCPUs (AMD EPYC)."]}